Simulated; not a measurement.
{"formula": "SrClF", "space_group": "P4/nmm", "property": "Raman spectrum", "method": {"name": "harmonic modes at Γ, from force constants, Born charges and Raman tensors by perturbation theory in r²SCAN, with Placzek's formula for a powder's areas at 532 nm and 300 K, off resonance", "program": "Our DFT code, with our own scripts for the modes, their symmetries and their areas", "known_error": "In our tests on 40 insulators, half of 110 measured Raman lines were met within 1.4%, and nine in ten within 7%; the line of largest area was the one that is measured strongest in 8 of 10 crystals (whose spectra we took from memory), and no efficiency was set against a measured one."}, "notes": ["Strongest means of largest area. Widths aren't calculated, and a narrow line may stand taller.", "Only a few kinds of bond are examined in naming a mode's motion, so it may also stretch others.", "The remaining notes are on the crystal's structure and ground state.", "The gap of a halide in r²SCAN is typically 25 to 35% too narrow, by our tests."], "caution": "Some of these results are doubtful; see the notes after them.", "structure": {"origin_choice": 2, "cell": {"a": 4.124, "c": 6.98}, "sites": [["Sr", "2c", 0.25, 0.25, 0.2002], ["Cl", "2c", 0.25, 0.25, 0.6453], ["F", "2a", 0.75, 0.25, 0]], "relaxed_in": "r²SCAN", "starting_structure": "a measured one from the Crystallography Open Database"}, "values": {"lines_allowed_by_symmetry": 6, "strongest_line_cm-1": 295, "strongest_line_percent_of_area": 39, "strongest_line_efficiency_1e-9_per_cm_per_sr": 11, "total_efficiency_1e-9_per_cm_per_sr": 29, "lines": [{"frequency_cm-1": 107, "symmetry": "Eg", "area_percent_of_strongest": 2, "kinetic_energy_and_motion": "Sr 89%"}, {"frequency_cm-1": 162, "symmetry": "A1g", "area_percent_of_strongest": 8, "kinetic_energy_and_motion": "Sr 73%, Cl 27%"}, {"frequency_cm-1": 165, "symmetry": "Eg", "area_percent_of_strongest": 27, "kinetic_energy_and_motion": "Cl 90%"}, {"frequency_cm-1": 194, "symmetry": "A1g", "area_percent_of_strongest": 22, "kinetic_energy_and_motion": "Cl 73%, Sr 27%"}, {"frequency_cm-1": 242, "symmetry": "B1g", "area_percent_of_strongest": 97, "kinetic_energy_and_motion": "F 100%; stretches Sr–F"}, {"frequency_cm-1": 295, "symmetry": "Eg", "area_percent_of_strongest": 100, "kinetic_energy_and_motion": "F 97%; stretches Sr–F"}], "optical_modes_by_where_symmetry_allows_them": {"Raman": "2A1g + B1g + 3Eg", "infrared": "2A2u + 2Eu"}, "mean_electronic_permittivity": 2.76}, "measured": ["Measured: electronic permittivity 2.645 (along c).", "Measured: electronic permittivity 2.71 (in the basal plane)."], "ground_state": {"method": "r²SCAN", "program": "our DFT code", "energy_above_hull_meV_per_atom": 0, "magnetic_order": "none"}, "repeats": [{"of": "the Raman spectrum", "report": ["The force constants were calculated again, by displacements in VASP with r²SCAN, on the first calculation's structure, with no atom relaxed again. The highest mode lies at 314 cm⁻¹. The line at 295 cm⁻¹ moves to 295. Both programs then gave strengths in PBEsol, VASP from the permittivity with the atoms moved along a mode, and VASP's is 1.00 times our DFT code's for the line at 295 cm⁻¹ and 1.00 times our DFT code's for the line at 242 cm⁻¹. With the new frequencies, the strongest line is then at 295 cm⁻¹, and has an efficiency of 11.6 × 10⁻⁹ per cm and steradian. VASP repeated the strengths of 2 lines alone, and any other line keeps the first calculation's, at its new frequency. Each line's motion is the first calculation's, so a different mixing of the modes of one symmetry would go unseen. A repeated strength is our DFT code's in r²SCAN, scaled by the two programs' ratio in PBEsol, so an error that our DFT code makes only in r²SCAN would go unseen.", "A value that rests on strengths which weren't repeated (here the scattering efficiency of all the Raman lines above 50 cm⁻¹, longitudinal ones aside; the share of the strongest Raman line in the spectrum's area) isn't checked by this."], "run_times": {"this_calculation": ["Our DFT code, PBEsol DFPT Raman tensors and χ⁽²⁾ with their ground state (6 atoms, 48 k-points, 75-point k-mesh for the density and further k-points of its own for the field's response): 9 s on 16 vCPUs (AMD EPYC)."]}}], "notes_on_the_results": {"notes": ["The line at 242 cm⁻¹ is 97% as strong as the strongest, so a small error could make them change places.", "A separate calculation of its harmonic spectrum, by frozen waves, found no imaginary mode at its own wavevectors."]}, "run_times": {"this_property": ["Our DFT code, r²SCAN DFPT Γ-point phonons, permittivity and Born charges with their ground state (6 atoms, 72 k-points, further k-points of its own for the field's response): 15 s on 4 vCPUs (AMD EPYC).", "Our DFT code, r²SCAN DFPT Raman tensors and χ⁽²⁾ with their ground state (6 atoms, 48 k-points, 75-point k-mesh for the density and further k-points of its own for the field's response): 20 s on 16 vCPUs (AMD EPYC).", "Together these used 6.3 vCPU-minutes."]}}